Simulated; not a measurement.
{"formula": "Mn2NbS6", "space_group": "C2/m", "property": "magnetic ground state among collinear orders", "method": {"name": "r²SCAN+rVV10", "program": "dft", "known_error": "On metals of V to Ni other than oxides and halides in our tests, it told rightly whether a magnet has a net moment or is an antiferromagnet in 82 of 96, made strong magnets' net moments 14% too large on average, and gave moments to 13 of 22 that have no magnetic order. Its competing phases and elements may have used one too. Put on one zero, their energies agreed within 0.13 meV per atom in nine of ten, but about one magnetic run in fifty ended in another state."}, "notes": ["The moments are spins alone, and a site's is that within a sphere whose radius is about 0.4 of its atom's shortest bond.", "A label such as S1 counts that element's sites, in the structure's order.", "Moments that are too large can reverse the polarisation's sign, as they do in iron.", "In our tests, without rVV10, r²SCAN made most magnetic metals' net moments too large, a few by over half. A weak moment can be several times too large, and even a large one may not be real.", "Without a U, r²SCAN+rVV10 can turn an insulating sulfide or selenide with moments into a metal, as r²SCAN did GaV₄S₈ in our tests, though most such metals had no gap in HSE06 either."], "caution": "Some of these results are doubtful; see the notes after them.", "structure": {"cell": {"a": 14.787, "b": 3.35, "c": 7.208, "beta": 107.75}, "sites": [["Mn", "4i", 0.3343, 0, 0.6698], ["Nb", "2a", 0, 0, 0], ["S", "4i", 0.1697, 0, 0.557], ["S", "4i", 0.1748, 0, 0.1084], ["S", "4i", 0.499, 0, 0.2502]], "relaxed_in": "r²SCAN+rVV10", "starting_structure": "a calculated one from the Alexandria database"}, "values": {"magnetic_order": "ferromagnetic", "kind_of_order_is_decided_in_this_method": false, "net_moment_μB_per_formula_unit": 5.23, "magnetisation_T": 0.36, "site_moments_μB": {"Mn": 2.78, "Nb": -0.22, "S1": -0.13}, "spin_polarisation_at_fermi_level_percent": -74, "list_of_orders": [{"order": "spins opposed in none of the Mn–Mn pairs at 3.36 Å, none at 5.70 Å and all at 6.11 Å", "energy_meV_per_magnetic_atom": -1.4}, {"order": "parallel spins", "energy_meV_per_magnetic_atom": 0}, {"order": "spins opposed in 3/8 of the Mn–Mn pairs at 3.36 Å, half at 5.70 Å and all at 6.11 Å", "energy_meV_per_magnetic_atom": 23}, {"order": "spins opposed in half of the Mn–Mn pairs at 3.36 Å, none at 5.70 Å and all at 6.11 Å", "energy_meV_per_magnetic_atom": 25}]}, "ground_state": {"method": "r²SCAN+rVV10", "program": "dft", "energy_above_hull_meV_per_atom": 58}, "notes_on_the_results": {"notes": ["By their coarse meshes of k-points, the list's energies can be several meV off.", "The polarisation is averaged over about 0.1 eV, and is negative since it favours the minority spin.", "The magnetic order is undecided, since the lowest states are too close to rank with confidence. One of them has opposed spins and no net moment, and the values are for another.", "This is the lowest state found from 19 collinear starts. The list's distances and energies, per Mn, are from rougher runs with fewer k-points, on the structure relaxed from parallel spins. With the two compared states relaxed and with the full k-points, the best other state lies 1.4 meV per Mn higher. The list leaves out further states, from +28 up."]}}